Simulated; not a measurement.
{"formula": "CaSnSiO5", "space_group": "C2/c", "property": "the electronic and static permittivities, Born charges and optical vibrations at Γ", "method": {"name": "the dielectric response, starting from the crystal as relaxed in PBE", "program": "our DFT code", "run_in": "PBE", "as_run": ["Our DFT code calculated the response to a field and the vibrations at Γ by perturbation theory in PBE, for the relaxed crystal."], "by_quantity": ["birefringence: PBE, of the electrons alone, at long wavelengths; in size", "refractive index: PBE, of the electrons alone, at long wavelengths"], "in_general": "Perturbation theory gives the electronic permittivity and, except in most magnets, the Born charges. Where it can't take the ground state's functional, another stands in. Harmonic vibrations give the ions' part. Against measurements, r²SCAN's electronic permittivity was typically 5% off (HSE06's 2%), at worst 31% high or 66% low, and the top frequency 3%. Across 120 crystals, r²SCAN's static permittivity was typically 4% off below 20, and 21% above. Our DFT code gives the electrons' response and force constants. A repeat uses VASP. Our own scripts take slopes where runs give only forces or Berry phases, impose symmetry and sum rules, find the modes, and apply Gonze and Lee's formulas."}, "notes": ["Our DFT code calculated the response to a field and the vibrations at Γ by perturbation theory in PBE, for the relaxed crystal."], "caution": "Some of these results are doubtful; see the notes after them.", "structure": {"cell": {"a": 6.798, "b": 8.981, "c": 7.264, "beta": 113.69}, "sites": [["Ca", "4e", 0, 0.3369, 0.25], ["Sn", "4a", 0, 0, 0], ["Si", "4e", 0, 0.6807, 0.25], ["O", "4e", 0, 0.0886, 0.25], ["O", "8f", 0.1086, 0.2141, 0.6278], ["O", "8f", 0.1746, 0.4349, 0.9106]], "relaxed_in": "PBE", "starting_structure": "a measured one from the Crystallography Open Database"}, "values": {"electronic_permittivity": 3.47, "static_permittivity": 20.0, "refractive_index": 1.863, "birefringence": 0.051, "lowest_optical_vibration_at_Γ_in_cm⁻¹": -7, "highest_vibration_at_Γ_without_the_longitudinal_shift_in_cm⁻¹": 904, "highest_vibration_at_Γ_with_the_longitudinal_shift_in_cm⁻¹": 955}, "notes_on_the_results": {"notes": ["Electronic permittivity ε∞, with the ions held: 3.57 along b, and from 3.38 to 3.47 in the plane of a and c, with a mean of 3.47. Well below the gap and above the vibrations, the mean gives a refractive index of 1.863, and the birefringence is 0.051.", "Born charges in e, as means over directions: Ca +2.50 (principal values +2.14, +2.48 and +2.88), Sn +4.13, Si +3.23 (principal values +2.95, +3.13 and +3.59), O1 −1.95 (principal values −2.59, −1.99 and −1.27), O2 −1.96 (principal values −2.75, −1.65 and −1.48), O3 −1.99 (principal values −2.94, −1.67 and −1.37).", "Static permittivity, with the ions free and the cell held: 9.50 along b, and from 11.9 to 38.8 in the plane of a and c, with a mean of 20.0. Of the 16.6 that the ions add to the mean, 9.98 comes from the vibration at 46 cm⁻¹ (kinetic energy 80% Ca and 14% Sn). No mean frequency of the polar vibrations is given, since the lowest vibration came out imaginary.", "Optical vibrations at Γ, without the longitudinal shift, run from 7i to 904 cm⁻¹, and number 45. The lowest one's kinetic energy is 82% Ca and 17% O, and the highest one's 67% O and 33% Si. With the field that a long polar wave brings, the highest frequency in any direction is 955 cm⁻¹, and that vibration's kinetic energy is 57% O and 42% Si.", "The lowest frequency is too near zero to tell whether the crystal would distort, since for such a vibration a real one under 23 cm⁻¹ can't be told from an imaginary one.", "By site, the lowest vibration's kinetic energy is 82% Ca and 11% O3."], "on_the_method": {"caveats": ["No mean frequency of the polar vibrations is given, since the lowest vibration came out imaginary.", "The lowest frequency is too near zero to tell whether the crystal would distort, since for such a vibration a real one under 23 cm⁻¹ can't be told from an imaginary one."]}}, "run_times": {"this_calculation": ["Our DFT code, PBE DFPT Γ-point phonons, permittivity and Born charges with their ground state (16 atoms, 48 k-points, 4×4×4 k-mesh for the field's response in a reduced basis, 384-point k-mesh for the sum of the electric susceptibility): 68 s on 16 vCPUs (AMD EPYC)."]}}